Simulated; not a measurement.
{"material": "amorphous La₀.₇Nb₀.₃O₁.₈ on GaN", "family": "amorphous insulators on GaN and silicon carbide", "design": {"channel": "GaN", "host": "La", "guest": "Nb", "share": 0.3, "nitrogen": 0}, "what": "one cell of amorphous La₀.₇Nb₀.₃O₁.₈", "formula": "La24Nb10O61", "method": "Quenched from the melt with the learned potential PET-MAD, which also gave the vibrations, and relaxed with its cell in r²SCAN (our DFT code). The gap with vibrations is from one snapshot, so its difference from the gap at rest is noisy. A gap is at Γ. It passes over one filled level for every 20 anions, and up to as many empty ones that are spread over fewer than ten atoms. The optical permittivity is from r²SCAN in VASP.", "check_against_measurements": {"summary": "Barriers for holes were compared with 18 photoemission values from three groups, mostly of simple oxides on GaN. A change of insulator within one group's values was 0.63 eV off, against 1.03 eV for predicting no change, but among the metal oxides alone it was hardly better than predicting no change. Barriers for electrons failed the same check (1.6 eV off, no better than no change), and oxynitrides, the interface's own dipole and the other properties are unchecked.", "properties": {"barrier for holes": {"bar": "missed, with an error in a change of 0.63 eV, where 0.5 was allowed and predicting no change gives 1.03", "least_change_taken_as_resolved": "0.65 eV"}}, "failed": {"barrier for electrons": "an error in a change of 1.63 eV, against a bar of 0.50 and 1.60 for predicting no change"}}, "known_limit": "Against 12 measured cases on GaN and SiC, ten of this method's conduction edges were within about 0.8 eV, as often high as low. MgO's was about 3 eV too low, and that of an oxide of Al and Ti 1.5 eV too high. So a change in the barrier for electrons between insulators was no better than predicting none.", "caveats": ["By our own rule, a cell is partly crystallised if its cations' strongest Bragg peak is over half a perfect crystal's. Glassy ones have 0.15 to 0.4 of it, and some lie between.", "The hybrid's gaps of these glasses can miss those of real films by about 2 eV either way. Silica's is 9.9 eV against a measured 8.9 (Afanas'ev and Stesmans, 2000), and MgO's barriers on GaN are 2.3 eV for holes and 0.1 for electrons, against a measured 1.2 and 2.8 (Supardan and colleagues, 2019)."], "quench_ps": 14.1, "partly_crystallised": false, "density_g_cm3": 5.796, "optical_permittivity_zz": 4.237, "gap_ev": {"r2scan": 3.929, "hse06": 4.962, "dielectric_dependent_pbe0": 5.599, "dielectric_dependent_pbe0_with_vibrations": 5.359}, "cations": {"La": {"anions_around": 7.167, "median_bond_angstrom": 2.503}, "Nb": {"anions_around": 5.3, "median_bond_angstrom": 1.936}}, "largest_force_left_ev_angstrom": 0.038, "structure_from_learned_potential": {"lattice_angstrom": [[11.443, 0.0, 0.0], [0.0, 11.443, 0.0], [0.0, 0.0, 11.443]], "sites_fractional": [["Nb", 0.2729, 0.0819, 0.7636], ["La", 0.2222, 0.8726, 0.2131], ["O", 0.3839, 0.0883, 0.6401], ["La", 0.7835, 0.9396, 0.8095], ["O", 0.9217, 0.5686, 0.7239], ["O", 0.9274, 0.0162, 0.6174], ["O", 0.6571, 0.0345, 0.6723], ["La", 0.726, 0.0891, 0.4828], ["O", 0.0911, 0.0017, 0.0939], ["Nb", 0.2715, 0.3366, 0.1895], ["O", 0.953, 0.8071, 0.4], ["O", 0.7311, 0.5404, 0.918], ["La", 0.8191, 0.3874, 0.7818], ["O", 0.4877, 0.277, 0.4711], ["O", 0.2083, 0.5936, 0.9409], ["O", 0.1569, 0.0105, 0.3711], ["O", 0.4124, 0.2341, 0.2473], ["O", 0.9227, 0.1881, 0.4659], ["O", 0.6678, 0.2982, 0.892], ["O", 0.1486, 0.1303, 0.6069], ["La", 0.0478, 0.5989, 0.3104], ["O", 0.6215, 0.9227, 0.2052], ["La", 0.5791, 0.6084, 0.326], ["O", 0.3783, 0.9935, 0.2662], ["La", 0.0359, 0.1804, 0.955], ["O", 0.9421, 0.3777, 0.9676], ["Nb", 0.5681, 0.4099, 0.5829], ["O", 0.6959, 0.7883, 0.6854], ["O", 0.356, 0.3754, 0.0454], ["O", 0.2301, 0.4927, 0.2206], ["La", 0.5111, 0.8901, 0.6139], ["Nb", 0.5014, 0.8975, 0.3137], ["Nb", 0.8224, 0.8583, 0.322], ["La", 0.3066, 0.648, 0.4996], ["O", 0.0603, 0.7638, 0.13], ["O", 0.8454, 0.0254, 0.3018], ["O", 0.2088, 0.2637, 0.3357], ["La", 0.4983, 0.9004, 0.982], ["O", 0.7358, 0.4131, 0.1587], ["O", 0.6442, 0.0433, 0.9329], ["O", 0.139, 0.5121, 0.4907], ["La", 0.1108, 0.8943, 0.5343], ["La", 0.0145, 0.5801, 0.9292], ["La", 0.7446, 0.0789, 0.115], ["O", 0.4746, 0.3649, 0.709], ["O", 0.9388, 0.551, 0.1228], ["O", 0.2134, 0.2166, 0.8331], ["La", 0.8451, 0.3823, 0.4525], ["O", 0.4182, 0.767, 0.2377], ["O", 0.9025, 0.5673, 0.4544], ["O", 0.2991, 0.8269, 0.5982], ["O", 0.6662, 0.2037, 0.2887], ["O", 0.8961, 0.0209, 0.9687], ["Nb", 0.992, 0.1733, 0.6225], ["La", 0.3555, 0.6161, 0.0859], ["O", 0.394, 0.0537, 0.8708], ["O", 0.6474, 0.425, 0.4083], ["O", 0.6938, 0.2836, 0.6048], ["O", 0.9293, 0.1933, 0.7751], ["O", 0.8433, 0.8707, 0.1368], ["O", 0.2438, 0.5815, 0.6883], ["La", 0.2959, 0.4268, 0.8347], ["Nb", 0.5453, 0.3086, 0.3199], ["La", 0.3295, 0.1298, 0.43], ["La", 0.5744, 0.4239, 0.0216], ["O", 0.7545, 0.7078, 0.2815], ["O", 0.1469, 0.2642, 0.115], ["O", 0.9022, 0.2124, 0.1241], ["O", 0.5232, 0.013, 0.4395], ["O", 0.9723, 0.3548, 0.6125], ["O", 0.7305, 0.8809, 0.4526], ["O", 0.492, 0.4431, 0.2365], ["O", 0.5716, 0.6224, 0.1134], ["O", 0.172, 0.9566, 0.7793], ["La", 0.7546, 0.6791, 0.0717], ["La", 0.562, 0.1725, 0.7824], ["La", 0.0375, 0.1589, 0.2841], ["Nb", 0.89, 0.3873, 0.1305], ["O", 0.0622, 0.706, 0.6212], ["O", 0.6827, 0.5133, 0.6469], ["O", 0.5064, 0.7772, 0.4399], ["O", 0.4512, 0.5495, 0.9058], ["O", 0.6718, 0.7992, 0.9313], ["O", 0.9651, 0.3773, 0.2796], ["La", 0.2591, 0.7638, 0.81], ["La", 0.6005, 0.6483, 0.8003], ["O", 0.4772, 0.5317, 0.5137], ["La", 0.8484, 0.7049, 0.5827], ["O", 0.1835, 0.744, 0.3693], ["Nb", 0.9815, 0.8842, 0.045], ["Nb", 0.0769, 0.5314, 0.6426], ["O", 0.4562, 0.8057, 0.8001], ["O", 0.3164, 0.8078, 0.0118], ["O", 0.9585, 0.7947, 0.9084], ["O", 0.0996, 0.4448, 0.7861]]}, "structure_after_r2scan": {"lattice_angstrom": [[11.578, 0.177, -0.034], [0.177, 11.49, 0.139], [-0.034, 0.139, 11.286]], "sites_fractional": [["Nb", 0.2726, 0.0881, 0.7702], ["La", 0.2293, 0.877, 0.2097], ["O", 0.3773, 0.0954, 0.6394], ["La", 0.7842, 0.9342, 0.8112], ["O", 0.9158, 0.5692, 0.7256], ["O", 0.9099, 0.0098, 0.6109], ["O", 0.6526, 0.0352, 0.674], ["La", 0.7256, 0.0859, 0.482], ["O", 0.0846, 0.0002, 0.0993], ["Nb", 0.2633, 0.3369, 0.1848], ["O", 0.9465, 0.8015, 0.4007], ["O", 0.7242, 0.5309, 0.9149], ["La", 0.8166, 0.3821, 0.7828], ["O", 0.489, 0.2776, 0.4753], ["O", 0.2096, 0.5958, 0.9349], ["O", 0.1613, 0.0135, 0.367], ["O", 0.4065, 0.2425, 0.2494], ["O", 0.9133, 0.1859, 0.4584], ["O", 0.672, 0.2818, 0.9128], ["O", 0.1333, 0.1178, 0.6128], ["La", 0.0577, 0.6033, 0.3081], ["O", 0.6262, 0.9127, 0.2084], ["La", 0.5767, 0.6096, 0.3251], ["O", 0.3856, 0.9939, 0.2584], ["La", 0.0382, 0.1696, 0.954], ["O", 0.9478, 0.3792, 0.9575], ["Nb", 0.5718, 0.408, 0.581], ["O", 0.6956, 0.7893, 0.6856], ["O", 0.3521, 0.376, 0.0447], ["O", 0.2246, 0.4935, 0.2167], ["La", 0.5064, 0.8998, 0.6206], ["Nb", 0.5052, 0.8965, 0.318], ["Nb", 0.8158, 0.854, 0.3186], ["La", 0.3167, 0.6635, 0.5013], ["O", 0.0739, 0.7628, 0.1331], ["O", 0.8416, 0.0182, 0.2949], ["O", 0.2022, 0.2624, 0.3333], ["La", 0.5032, 0.8904, 0.9882], ["O", 0.747, 0.4303, 0.1534], ["O", 0.6434, 0.0327, 0.9356], ["O", 0.1625, 0.5234, 0.4864], ["La", 0.1023, 0.8987, 0.5261], ["La", 0.0169, 0.5806, 0.9148], ["La", 0.7434, 0.0874, 0.1063], ["O", 0.4856, 0.3706, 0.717], ["O", 0.9463, 0.5531, 0.1129], ["O", 0.2162, 0.2254, 0.8325], ["La", 0.8481, 0.3848, 0.4506], ["O", 0.4205, 0.7644, 0.25], ["O", 0.9442, 0.5541, 0.4865], ["O", 0.2893, 0.846, 0.601], ["O", 0.6571, 0.2044, 0.2767], ["O", 0.8924, 0.0159, 0.9746], ["Nb", 0.9781, 0.1639, 0.6247], ["La", 0.3538, 0.6121, 0.0857], ["O", 0.3995, 0.0558, 0.8731], ["O", 0.6499, 0.4191, 0.4057], ["O", 0.6943, 0.2813, 0.6094], ["O", 0.9203, 0.1752, 0.7814], ["O", 0.8476, 0.8501, 0.1372], ["O", 0.2516, 0.6012, 0.6858], ["La", 0.299, 0.4371, 0.8248], ["Nb", 0.5412, 0.31, 0.3199], ["La", 0.3292, 0.1305, 0.4273], ["La", 0.5761, 0.4217, 0.0215], ["O", 0.7591, 0.6928, 0.296], ["O", 0.1417, 0.2672, 0.1084], ["O", 0.9011, 0.2167, 0.1206], ["O", 0.521, 0.0151, 0.4385], ["O", 0.9538, 0.3338, 0.6187], ["O", 0.7232, 0.88, 0.4492], ["O", 0.4956, 0.4464, 0.2312], ["O", 0.5686, 0.6305, 0.1121], ["O", 0.1705, 0.9737, 0.815], ["La", 0.7555, 0.6668, 0.0749], ["La", 0.5628, 0.1715, 0.7887], ["La", 0.0354, 0.1594, 0.283], ["Nb", 0.8976, 0.3911, 0.1243], ["O", 0.055, 0.7178, 0.6316], ["O", 0.6846, 0.5156, 0.6359], ["O", 0.5081, 0.7794, 0.453], ["O", 0.4526, 0.5494, 0.906], ["O", 0.6752, 0.7906, 0.9301], ["O", 0.9674, 0.3792, 0.2783], ["La", 0.2564, 0.7729, 0.8128], ["La", 0.5997, 0.6466, 0.7976], ["O", 0.4758, 0.5267, 0.506], ["La", 0.8362, 0.7016, 0.5789], ["O", 0.1823, 0.75, 0.3697], ["Nb", 0.9829, 0.8783, 0.0486], ["Nb", 0.0771, 0.5512, 0.6257], ["O", 0.4545, 0.8045, 0.8016], ["O", 0.3201, 0.8064, 0.0173], ["O", 0.9624, 0.7942, 0.9092], ["O", 0.1064, 0.4534, 0.7599]]}, "run_times": ["r²SCAN and HSE06 on the channel's crystal in our DFT code (4 atoms): 11 s on 16 vCPUs (Intel Xeon).", "melt, quench and vibrations of the glass with PET-MAD, 6 runs (95 atoms): 1,487 to 1,831 s each on 4 vCPUs (AMD EPYC, Intel Xeon).", "r²SCAN relaxation of the glass in our DFT code, 6 runs (95 atoms): 283 to 873 s each on 16 vCPUs (AMD EPYC, Intel Xeon).", "levels of the glass in our DFT code, once with HSE06 and twice with dielectric-dependent PBE0, 6 runs (95 atoms): 254 to 528 s each on 16 vCPUs (AMD EPYC, Intel Xeon).", "melt and quench of the insulator on the channel with PET-MAD, 10 runs (278 atoms): 680 to 1,361 s each on 16 vCPUs (AMD EPYC, Intel Xeon).", "r²SCAN relaxation of the stack in our DFT code, 10 runs (368 atoms): 489 to 1,665 s each on 16 vCPUs (Intel Xeon)."]}